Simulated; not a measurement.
{"formula": "Mg16Al12F", "space_group": "Cm", "property": "Bader charges", "method": {"name": "r²SCAN, with Bader's analysis of the density", "program": "our DFT code", "known_error": "In our tests on over 100 crystals, our DFT code's and VASP's mean charges of an element differed by 0.01 e in the median, and by about 0.3 e at most, in perchlorates, where our DFT code's match a calculation with all the electrons."}, "notes": ["Sites are numbered by element in the order of the structure's list, and are given only where an element's atoms differ by 0.05 e or more.", "A Bader charge is not an oxidation state: in a salt it's usually smaller, and in an alloy it also counts how the atoms share the space.", "Our own script averages the atoms' charges, and gives any maximum of the density on a bond between two like atoms of a non-metal or metalloid to those atoms.", "Electrons between the atoms, as in an electride, count as an atom's unless the density has a maximum there."], "structure": {"cell": {"a": 10.494, "b": 14.793, "c": 9.011, "beta": 124.99}, "sites": [["Mg", "2a", 0, 0, 0], ["Mg", "2a", 0.0193, 0, 0.3639], ["Mg", "2a", 0.3124, 0, 0.0557], ["Mg", "2a", 0.5326, 0, 0.6497], ["Mg", "4b", 0.0165, 0.2968, 0.6606], ["Mg", "4b", 0.0395, 0.3631, 0.3499], ["Mg", "4b", 0.2047, 0.2003, 0.0307], ["Mg", "4b", 0.3249, 0.3301, 0.3459], ["Mg", "4b", 0.3505, 0.3375, 0.7557], ["Mg", "4b", 0.4427, 0.1466, 0.9334], ["Al", "2a", 0.6433, 0, 0.1688], ["Al", "2a", 0.8241, 0, 0.5319], ["Al", "4b", 0, 0.1905, 0.159], ["Al", "4b", 0.0924, 0.0932, 0.7123], ["Al", "4b", 0.181, 0.1873, 0.5302], ["Al", "4b", 0.238, 0.4065, 0.9859], ["Al", "4b", 0.266, 0.0923, 0.3377], ["F", "2a", 0.6322, 0, 0.5144]], "relaxed_in": "r²SCAN", "starting_structure": "a calculated one from the Materials Project"}, "values": {"mean_charges_e": {"Mg": 1.38, "Al": -1.75, "F": -1.11}, "charges_of_unlike_sites_e": {"Mg1": 1.37, "Mg2": 1.5, "Mg3": 1.31, "Mg4": 1.5, "Mg5": 1.3, "Mg6": 1.41, "Mg7": 1.37, "Mg8": 1.41, "Mg9": 1.32, "Mg10": 1.39, "Al1": -1.95, "Al2": -0.83, "Al3": -1.59, "Al4": -1.75, "Al5": -1.95, "Al6": -1.95, "Al7": -1.86}, "mean_basin_volumes_Å3": {"Mg": 8.4, "Al": 35.4, "F": 13.8}}, "ground_state": {"method": "r²SCAN", "program": "our DFT code", "energy_above_hull_meV_per_atom": 86, "magnetic_order": "none"}, "run_times": {"this_property": ["Our DFT code, r²SCAN single point with Bader charges (29 atoms, 180 k-points): 70 s on 16 vCPUs (Intel Xeon)."]}}